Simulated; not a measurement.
{"step": "N(CH3)2* + CH3OH* → HN(CH3)2* + CH3O*", "face": "Mo(321)", "about": "Part of a network of reactions for the thermal atomic layer deposition of Mo on itself. The slab was cut from the crystal at rev-vdW-DF2's lattice (a = 3.149 Å), and is 8.2 Å thick, with its lowest 45% of atoms held. It has narrow (110) terraces, between close-packed steps. In rev-vdW-DF2's tests of this slab with Cl, CO and an adatom, a finer k-mesh than the energies' moved an energy of adsorption by up to 0.02 eV (0.9%), a wider cell (where the site was the same) by 0.010 eV (0.5%), and more held layers by 0.007 eV (0.4%), where the percentages are of those energies' mean size.", "method": "Plane-wave PAW DFT in our DFT code. rev-vdW-DF2 made the structures and vibrations, from starts that learned potentials proposed, and r²SCAN+rVV10, optB88-vdW and RPBE are single points on those structures. optB88-vdW is close kin to rev-vdW-DF2, so their agreement shows little, and RPBE has no dispersion, so it binds large fragments too weakly. A star marks what is adsorbed. Each fragment is alone in its cell on a clean face, where a film that grows is crowded and rough. Energies are electronic, with no zero-point energy unless they say so. The slab is Mo66, with its lowest 30 atoms held, in a cell of 1.11 nm² by 25 Å, with a dipole correction. Its k-mesh is 2×2 shifted for structures and 3×3 for energies, which are extrapolated from a Gaussian smearing of 0.2 eV. Each energy had a search for lower electronic states. rev-vdW-DF2's also tested for a magnet, and the other methods have spin only where it found one. Wavenumbers are with the slab held still, so by the reduced mass the stretch of a bond to one of its atoms is too low, by up to about half where that atom is much the lighter. Reactants and products are each at their lowest found, and apart, from runs that aren't among those timed here. Atoms count as bonded within 1.22 times the sum of their covalent radii plus 0.1 Å, and hollows of different stacking aren't told apart.", "search": "The learned potential PET-MAD began 18 scans and 40 guesses with the bonds half made, and refined the lowest, which it also tried at 24 other places. Another learned potential climbed from 32 copies of the lowest tops. DFT tried 4 of the lowest paths, and a lower one may exist. Moves between sites and conformers are taken to be faster than the step. One calculator jumped between all these structures, which is the likely cause of any warning on its trajectory's energy.", "known_errors": ["Against 15 barriers of small molecules on Ru, Rh, Ir and NiAl, derived from measurements (three are those of functionals that match molecular beams, one of them RPBE), the mean absolute error was 0.41 eV (46% of the mean size) in rev-vdW-DF2, 0.50 (55%) in r²SCAN+rVV10, 0.35 (39%) in optB88-vdW and 0.16 (18%) in RPBE. On average rev-vdW-DF2 put the 7 from the gas 0.56 eV (77%) too low, the 5 splittings on the surface 0.29 eV (31%) too low and the 3 recombinations 0.28 eV (22%) too high. In rev-vdW-DF2, 29 differences between them of over 0.2 eV (0.87 on average) were 58% off, and 86% had the right sign. So rev-vdW-DF2 missed our pass mark (0.2 eV and 25%, with differences under 50% off and 85% right in sign). RPBE met it. Trends between faces are barely tested. No measured case had a halogen, a precursor or a large ligand, or was on Mo or a silicide.", "A random 162 steps were searched again on PET-MAD alone, about three times as hard and from another seed. In rev-vdW-DF2 its top was over 0.1 eV lower (about 14% of a typical barrier) in 24, and that much higher in 11. Only 10 of the lower ones were converged saddles that lead to the products, and those were at most 0.5 eV lower.", "As a test of the program alone, VASP made r²SCAN+rVV10 single points on the same structures for 1099 steps of smaller fragments without spin. Its barriers differed from our DFT code's by a mean 0.004 eV (0.6% of their mean size), and by at most 0.03."], "outcome": "The top is a saddle that was converged on DFT's forces, with a negative curvature along its mode. DFT relaxations from its two sides gave the structures before and after it. Those could stop at 0.05 eV/Å, so either may be a shelf and no true minimum.", "top_above_the_reactants_eV": {"rev-vdW-DF2": 0.52, "r²SCAN+rVV10": 0.57, "optB88-vdW": 0.47, "RPBE": 0.45, "range": "0.12 eV, 24% of their mean size (0.10 eV without RPBE)"}, "reaction_energy_eV": {"rev-vdW-DF2": -0.52, "r²SCAN+rVV10": -0.53, "optB88-vdW": -0.57, "RPBE": -0.6, "range": "0.08 eV, 14% of their mean size (0.05 eV without RPBE)", "signs": "agree"}, "rates": {"about": "By transition-state theory, at kT/h over the highest in free energy of the top and the two sides, with no tunnelling, diffusion or count of equivalent paths. Where two fragments meet, a constant is per site, and is to be multiplied by both coverages. The adsorbate's atoms vibrate harmonically on a rigid slab, with imaginary modes and those under 50 cm⁻¹ raised to that, which understates the entropy of what is loosely bound.", "°C": [200, 300, 400], "forward": {"rev-vdW-DF2_zero_point_change_to_the_top_eV": -0.01, "rev-vdW-DF2_prefactor_over_the_top_at_300_°C_per_s": "4.2e+12", "log10_rate_constant_per_s": {"rev-vdW-DF2": [7.2, 8.1, 8.8], "r²SCAN+rVV10": [6.6, 7.7, 8.4], "optB88-vdW": [7.7, 8.6, 9.2], "RPBE": [7.9, 8.7, 9.3], "range": [1.3, 1.0, 0.9], "range_without_RPBE": [1.1, 0.9, 0.8]}}, "backward": {"rev-vdW-DF2_zero_point_change_to_the_top_eV": -0.06, "rev-vdW-DF2_prefactor_over_the_top_at_300_°C_per_s": "2.1e+12", "log10_rate_constant_per_s": {"rev-vdW-DF2": [1.9, 3.7, 5.0], "r²SCAN+rVV10": [1.2, 3.2, 4.5], "optB88-vdW": [1.9, 3.7, 5.0], "RPBE": [1.7, 3.6, 4.9], "range": [0.7, 0.5, 0.5], "range_without_RPBE": [0.7, 0.5, 0.5]}}}, "in_rev-vdW-DF2": {"apart": {"N(CH3)2*": "N to 2 Mo", "CH3OH*": "O to 2 Mo", "HN(CH3)2*": "N to 1 Mo", "CH3O*": "O to 2 Mo"}, "along_the_path": {"before": {"eV_against_the_top_on_the_structures_mesh": -0.5, "parting_O14–H15_Å": 1.0, "forming_N5–H15_Å": 3.83, "bonded": "N to 2 Mo; O to 1 Mo"}, "top": {"eV_against_the_top_on_the_structures_mesh": 0.0, "parting_O14–H15_Å": 1.01, "forming_N5–H15_Å": 1.91, "bonded": "N to 1 Mo; O to 1 Mo"}, "after": {"eV_against_the_top_on_the_structures_mesh": -0.6, "parting_O14–H15_Å": 1.99, "forming_N5–H15_Å": 1.04, "bonded": "N to 1 Mo; O to 1 Mo"}}, "at_the_top": {"bonds_to_the_slab_Å": {"N5–Mo(s)": [2.06], "O14–Mo(s)": [2.22]}, "own_bonds_Å": {"C1–N5": 1.47, "N5–C6": 1.47, "C10–O14": 1.45}, "bader_charge_e": -0.52, "bader_charges_e": {"C1": 0.31, "N5": -1.11, "C6": 0.3, "C10": 0.44, "O14": -1.12}, "work_function_eV": {"clean": 4.45, "with_it": 3.67}, "d_band_centre_of_the_bonded_atoms_when_clean_eV": -0.15, "largest_move_of_a_slab_atom_Å": 0.13, "wavenumbers_cm-1": "65i 55 58 78 105 134 154 166 185 202 223 252 282 318 479 805 905 957 1014 1061 1098 1108 1115 1132 1205 1355 1383 1402 1412 1416 1426 1427 1431 1440 1449 2859 2862 2898 2907 2919 2993 2998 3001 3004 3041", "structure_Å": "C1 0.00 0.00 2.96; H2 -0.44 -0.89 2.50; H3 -0.82 0.68 3.25; H4 0.52 -0.31 3.89; N5 0.93 0.65 2.04; C6 1.52 1.85 2.65; H7 2.05 1.60 3.59; H8 2.23 2.33 1.95; H9 0.74 2.60 2.90; C10 4.42 -0.51 2.78; H11 4.65 0.44 2.26; H12 5.25 -1.21 2.63; H13 4.25 -0.34 3.85; O14 3.23 -1.12 2.21; H15 2.46 -0.48 2.25; Mo(s) 1.15 0.07 0.08; Mo(s) 3.22 -1.83 0.10"}}, "run_times": ["a search for a fragment's poses with the learned potential PET-MAD (75 atoms): 341 s on 16 vCPUs (AMD EPYC).", "a search for a step's saddles with the learned potential PET-MAD (81 atoms): 985 s on 16 vCPUs (Intel Xeon).", "rev-vdW-DF2 search for a saddle and its ends in our DFT code, with the learned potential PET-MAD choosing the steps, 2 runs (81 atoms): 748 to 1,182 s each on 16 vCPUs (Intel Xeon).", "rev-vdW-DF2 relaxation of a slab in our DFT code (66 atoms): 29 s on 16 vCPUs (AMD EPYC).", "rev-vdW-DF2 single point on a slab in our DFT code, with a search for lower electronic states, 3 runs (66 to 81 atoms): 16 to 1,022 s each on 16 vCPUs (AMD EPYC, Intel Xeon).", "r²SCAN+rVV10 single point on a slab in our DFT code, with a search for lower electronic states, 2 runs (66 to 81 atoms): 117 to 157 s each on 16 vCPUs (AMD EPYC).", "optB88-vdW single point on a slab in our DFT code, with a search for lower electronic states, 2 runs (66 to 81 atoms): 36 to 92 s each on 16 vCPUs (AMD EPYC, Intel Xeon).", "RPBE single point on a slab in our DFT code, with a search for lower electronic states, 2 runs (66 to 81 atoms): 34 to 41 s each on 16 vCPUs (AMD EPYC).", "searches for saddles and their ends with a learned potential, and not DFT (81 atoms): 30 s on one shared H100.", "rev-vdW-DF2 force constants of an adsorbate by finite differences in our DFT code, 3 runs (81 atoms): 627 to 1,205 s each on 16 vCPUs (Intel Xeon)."]}